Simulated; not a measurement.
{"formula": "LaNi2Si", "space_group": "Cmcm", "property": "relaxed structure and formation energy", "method": {"name": "r²SCAN", "program": "dft", "known_error": "On alloys and other crystals with few anions or none in our tests, it missed measured formation enthalpies by 0.05 eV per atom and volumes by 1.5% on average. Its competing phases and elements may have used any of our builds. Put on one zero, their energies agreed within 0.13 meV per atom in nine of ten, but about one magnetic run in fifty ended in another state."}, "notes": ["A learned potential took the relaxation's first steps, and DFT finished it. No distortion of lower symmetry was looked for, except any that an order of spins or orbitals brings, so the crystal may be unstable against one.", "The hull is built from a list of measured and predicted phases of these elements, in the same method. Most of those were relaxed by a learned potential and then loosely by DFT, which in a few left the potential's cell as it was.", "In our tests the cohesive energies of 22 transition metals missed by 0.4 eV per atom on average, and a compound carries its elements' errors in proportion.", "The states at the Fermi level are averaged over about 0.1 eV.", "A label such as Ni1 counts that element's sites, in the structure's order.", "The formation energy is relative to double hcp La, ferromagnetic fcc Ni and diamond Si."], "values": {"formation_energy_eV_per_atom": -0.621, "energy_above_hull_meV_per_atom": 40, "cohesive_energy_eV_per_atom": 5.1, "band_gap_eV": 0.0, "states_at_fermi_level_per_eV_per_atom": 0.67, "unenhanced_sommerfeld_coefficient_mJ_per_K2_per_mol_of_atoms": 1.58, "density_g_per_cm3": 6.87, "volume_Å3_per_atom": 17.18, "magnetic_order": "none", "dimensions_of_bonding": 3, "is_polar": false, "nearest_neighbours_Å": {"Ni–Si": 2.31, "La–Ni": 3.02}, "neighbours": {"La": "10 Ni at 3.02 to 3.25 Å and 4 Si at 3.15 Å [1 more Si at 3.68 Å]", "Ni1": "1 Si at 2.41 Å, 2 Ni at 2.46 Å and 6 La (4 at 3.02 and 2 at 3.19 Å)", "Ni2": "4 Si at 2.31 Å, 4 Ni at 2.83 Å and 4 La (2 at 3.20 and 2 at 3.25 Å)", "Si": "5 Ni (4 at 2.31 and 1 at 2.41 Å) and 4 La at 3.15 Å [1 more La at 3.68 Å]"}, "shortest_distances_of_other_pairs_Å": {"Si–Si": 3.65, "La–La": 3.98}, "lowest_mixture_of_other_formulas": [{"formula": "La2Ni3Si2", "space_group": "P2_1/c", "share_of_atoms": 0.7, "formation_energy_eV_per_atom": -0.709}, {"formula": "LaNi4Si", "space_group": "Cmmm", "share_of_atoms": 0.3, "formation_energy_eV_per_atom": -0.503, "structure_is_from": "the Materials Project"}], "energy_above_that_mixture_meV_per_atom": 26}, "measured": ["Measured on LaSiNi2 (R-3m): volume 17.63 Å³/atom (293 K, diffraction)."], "structure": {"cell": {"a": 4.035, "b": 17.114, "c": 3.981}, "sites": [["La", "4c", 0, 0.1022, 0.25], ["Ni", "4c", 0, 0.4579, 0.25], ["Ni", "4c", 0, 0.7515, 0.25], ["Si", "4c", 0, 0.3172, 0.25]], "relaxed_in": "r²SCAN", "before_relaxation": {"source": "a calculated one from the Open Quantum Materials Database", "space_group": "Cmcm", "cell": {"a": 4.039, "b": 17.052, "c": 4.013}, "sites": [["La", "4c", 0, 0.1032, 0.25], ["Ni", "4c", 0, 0.459, 0.25], ["Ni", "4c", 0, 0.7513, 0.25], ["Si", "4c", 0, 0.3187, 0.25]]}}, "notes_on_the_results": {"notes": ["The crystal lies 40 meV per atom above another structure of this formula, a measured one (COD 7245810) in space group R-3m. That structure has a formation energy of −0.661 eV per atom and 17.4 Å³ per atom, and is listed with 4 atoms in its primitive cell. On its own mesh of k-points, that structure's gap is zero in r²SCAN.", "No lower state came from starting with parallel or opposed spins."]}, "run_times": {"relaxation_and_ground_state": ["The learned potential PET-OMat, first guess at the structure, which DFT may not use (8 atoms): 15 s on 4 vCPUs (AMD EPYC).", "r²SCAN single point, 9 runs (8 atoms): from 9 s (280 k-points, light settings) to 34 s (280 k-points, spin-polarised, light settings) on 4 vCPUs (Intel Xeon), summing to 3.5 min.", "r²SCAN single point, 2 runs (16 atoms, 140 k-points, spin-polarised, light settings): 8 to 15 s each on 16 vCPUs.", "r²SCAN relaxation (8 atoms, 320 k-points, 6 steps): 13 s on 16 vCPUs (Intel Xeon).", "r²SCAN single point with band energies (8 atoms, 360 k-points, bands at 274 k-points): 7 s on 16 vCPUs (AMD EPYC).", "Together these used 27 vCPU-minutes."]}}